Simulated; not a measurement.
{"formula": "Ba2NpTiS6", "space_group": "Fm-3m", "property": "magnetic ground state among collinear orders", "method": {"name": "r²SCAN+rVV10", "program": "dft", "known_error": "On compounds of Ce, Yb and the actinides in our tests, it told rightly whether a magnet has a net moment or is an antiferromagnet in 29 of 41, and gave moments to 30 of 43 that have no magnetic order."}, "notes": ["The moments are spins alone, and a site's is that within a sphere whose radius is about 0.4 of its atom's shortest bond.", "The values with spin–orbit coupling rest on a further run, with no atom moved and the spins started along c. All the others leave it out. A small change in an actinide's spin doesn't show that the coupling matters little.", "A partly filled 5f shell has several states in r²SCAN, and a calculation can end in one that is up to 0.1 eV per atom above the lowest, with another gap and another ranking of the magnetic orders.", "The moments on neptunium are the spins alone, without the orbital moment, which opposes the spin and is usually as large or larger. The real moments on neptunium, and their order, may be quite different, or they may vanish.", "r²SCAN puts the filled 5f levels of neptunium too high and the empty ones too low, so the real gap may be much wider than r²SCAN's.", "The ground state's two gaps alone don't show whether spin–orbit coupling has inverted the bands.", "With spin–orbit coupling a gap in r²SCAN+rVV10 is usually too narrow, unless the bands are inverted, so it needn't be nearer the real one than the gap without."], "caution": "Some of these results are doubtful; see the notes after them.", "values": {"magnetic_order": "ferromagnetic", "kind_of_order_is_decided_in_this_method": true, "net_moment_μB_per_formula_unit": 3.0, "magnetisation_T": 0.14, "site_moments_μB": {"Np": 2.78, "Ti": 0.06}, "with_spin_orbit": {"sizes_of_spin_moments_μB": {"Np": 2.6}, "net_spin_moment_μB_per_formula_unit": 2.85}, "without_it_on_the_same_k_points": {"sizes_of_spin_moments_μB": {"Np": 2.78}, "net_spin_moment_μB_per_formula_unit": 3.0}, "list_of_orders_from_another_structure_or_filling": [{"order": "parallel spins", "energy_meV_per_magnetic_atom": 0}, {"order": "spins opposed in half of the Np–Np pairs at 7.08 Å", "energy_meV_per_magnetic_atom": 1.4}, {"order": "spins opposed in 2/3 of the Np–Np pairs at 7.08 Å", "energy_meV_per_magnetic_atom": 3.7}]}, "structure": {"cell": {"a": 10.007}, "sites": [["Ba", "8c", 0.25, 0.25, 0.25], ["Np", "4a", 0, 0, 0], ["Ti", "4b", 0.5, 0.5, 0.5], ["S", "24e", 0.2603, 0, 0]], "relaxed_in": "r²SCAN+rVV10", "starting_structure": "a calculated one from the Alexandria database"}, "ground_state": {"method": "r²SCAN+rVV10", "program": "dft", "energy_above_hull_meV_per_atom": 68}, "notes_on_the_results": {"notes": ["By their coarse meshes of k-points, the list's energies can be several meV off.", "The runs in the list of orders had another structure, spin state or filling of the orbitals than the ground state, so their energies don't measure the coupling of its spins.", "This is the lowest state found from 11 collinear starts. The list's distances and energies, per Np, are from rougher runs with fewer k-points, on one structure close to the final one. With the two compared states relaxed and with the full k-points, the best other state lies 1.6 meV per Np higher.", "Parallel spins gain 587 meV per Np on leaving the crystal's symmetry, under which the electrons share a degenerate level's orbitals equally. That comes from filling some of those orbitals rather than others, together with the distortion, and mostly from the filling if the atoms hardly move.", "Spin–orbit coupling, which the search of orders leaves out, splits an f shell's levels by itself, so the real crystal may gain nothing by distorting.", "A distortion to a lower symmetry shifts atoms by up to 0.01 Å, which is averaged out in the structure that is given."]}}